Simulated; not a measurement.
{"formula": "La9Mg5Ni4", "space_group": "P4/mmm", "property": "electric field gradients and quadrupole couplings", "method": {"name": "r²SCAN", "program": "our DFT code", "known_error": "In our tests on 74 crystals, 83 quadrupole couplings of various elements lay typically 10% from the measured ones, and within 25% four times in five, though small ones can be far off."}, "notes": ["The gradients are for atoms at rest. Vzz is the tensor's principal value of largest size. A coupling is the size of eQVzz/h, for the isotope's tabulated quadrupole moment Q (Stone, IAEA, INDC(NDS)-0833, 2021). A site's number counts its element's sites in the structure's order.", "The gradient at Ni is less sure than the known error says. In our repeats of gradients over 0.3 × 10²¹ V/m² that passed our other checks, our DFT code's and VASP's sizes differed by over a quarter at 17 of 48 sites of Ni and 12 of 44 of Ir, against 4% of all others."], "caution": "Some of these results are doubtful; see the notes after them.", "values": {"sites": {"La1": {"Vzz_1e21_V_per_m2": 8.75, "asymmetry": 0.0, "Vzz_axis": "along c", "isotope": "139La", "quadrupole_coupling_size_MHz": 43.6, "highest_NQR_line_MHz": 9.34}, "La2": {"Vzz_1e21_V_per_m2": 2.04, "asymmetry": 0.51, "Vzz_axis": "at right angles to c", "isotope": "139La", "quadrupole_coupling_size_MHz": 10.2, "highest_NQR_line_MHz": 2.12}, "La3": {"Vzz_1e21_V_per_m2": -4.1, "asymmetry": 0.25, "Vzz_axis": "along c", "isotope": "139La", "quadrupole_coupling_size_MHz": 20.4, "highest_NQR_line_MHz": 4.35}, "Mg1": {"Vzz_1e21_V_per_m2": 0.0}, "Mg2": {"Vzz_1e21_V_per_m2": 0.26, "asymmetry": 0.73, "isotope": "25Mg", "quadrupole_coupling_size_MHz": 1.24, "highest_NQR_line_MHz": 0.342}, "Ni": {"Vzz_1e21_V_per_m2": -4.8, "asymmetry": 0.08, "isotope": "61Ni", "quadrupole_coupling_size_MHz": 18.8, "highest_NQR_line_MHz": 9.42}}}, "structure": {"cell": {"a": 11.339, "c": 3.868}, "sites": [["La", "1a", 0, 0, 0], ["La", "4k", 0.319, 0.319, 0.5], ["La", "4m", 0.2811, 0, 0.5], ["Mg", "1c", 0.5, 0.5, 0], ["Mg", "4n", 0.1416, 0.5, 0], ["Ni", "4j", 0.1915, 0.1915, 0]], "relaxed_in": "r²SCAN", "starting_structure": "a guess, made by putting other elements into another crystal's structure, and relaxing or resizing it with learned potentials"}, "ground_state": {"method": "r²SCAN", "program": "our DFT code", "energy_above_hull_meV_per_atom": 28, "magnetic_order": "none"}, "notes_on_the_results": {"notes": ["At Mg1, Vzz is under 0.005 in size, and is counted as zero.", "At Mg2 and Ni, a coarser mesh of k-points may change the gradient by up to a quarter, or by 0.04 × 10²¹ V/m² where it is small."]}, "run_times": {"this_property": ["Our DFT code, r²SCAN single point with electric field gradients (18 atoms, 352 k-points): 26 s on 16 vCPUs (Intel Xeon).", "Our DFT code, r²SCAN single point with electric field gradients (18 atoms, 162 k-points): 33 s on 4 vCPUs (AMD EPYC).", "Together these used 9.1 vCPU-minutes."]}}